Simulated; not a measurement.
{"formula": "Y2CuIn8", "space_group": "P4/mmm", "property": "orbital make-up of the electronic states", "method": {"name": "r²SCAN, with Löwdin's projections of the states", "program": "our DFT code", "known_error": "In our tests on 61 crystals, our DFT code and VASP agreed within 0.05 eV on a centre and 1 point on a share nine times in ten, but another choice of orbitals often changes a share by 10 to 60% of itself, and typically moves a centre by 0.1 eV, or by 0.3 for an early metal's d and 0.7 for a metal's p."}, "notes": ["Our DFT code projects the states on free atoms' orbitals, made orthogonal by Löwdin's method, and our own script averages over energy, so counts and shares are approximate.", "A shell's centre is the mean energy of the middle 80% of its filled states, over all its element's atoms, and its marks are the means around their 10% and 90% points. Its count includes its share of the bonds, so a formally empty shell has one too.", "Energies are from the Fermi level, and states are counted down to −12 eV, or −17 for Y 4d, In 5s and In 5p. A shell may have gaps between its marks, so its centre is a mean and needn't be a level. Weight in a distant band can pull a mark far out, and the centre too.", "Densities of states are of both spins, and are converged to about 5%, except beside narrow peaks and in dips. Those at the Fermi level are averaged over about 0.1 eV, so beside a steep edge they take in its tail.", "The rest of the states lies in shells that aren't named, such as most elements' outer s, or in no orbital, as between the atoms. Most metals' empty p shells aren't projected on, so their neighbours' counts and shares take in part of that weight.", "The d shell of Y is wide enough to take in part of the neighbours' states, so its weight in the filled states and at the Fermi level can be too high.", "These states are calculated without spin–orbit coupling, which would split In 5p."], "values": {"filled_shells": {"Y 4d": {"electrons_per_atom": 2.4, "centre_eV": -2.36, "lower_mark_eV": -6.1, "upper_mark_eV": -0.5}, "Cu 3d": {"electrons_per_atom": 9.7, "centre_eV": -3.66, "lower_mark_eV": -4.3, "upper_mark_eV": -2.9}, "In 5s": {"electrons_per_atom": 1.1, "centre_eV": -5.66, "lower_mark_eV": -8.7, "upper_mark_eV": -1.7}, "In 5p": {"electrons_per_atom": 2.0, "centre_eV": -3.34, "lower_mark_eV": -7.5, "upper_mark_eV": -0.8}}, "states_at_the_fermi_level_per_eV_per_atom": 0.34, "mean_states_per_eV_per_atom_in_ranges_from_the_fermi_level": {"−1.5 to 0 eV": 0.38, "−0.3 to 0 eV": 0.34, "0 to 0.3 eV": 0.4, "0 to 1.5 eV": 0.42}, "shares_at_the_fermi_level_percent": {"In 5p": 49, "Y 4d": 25, "In 5s": 19, "Cu 3d": 3, "the rest": 4}, "states_at_the_fermi_level_per_eV_per_atom_of_its_element": {"Y 4d": 0.47, "Cu 3d": 0.098, "In 5s": 0.09, "In 5p": 0.23}}, "structure": {"cell": {"a": 4.658, "c": 11.991}, "sites": [["Y", "2g", 0, 0, 0.3123], ["Cu", "1a", 0, 0, 0], ["In", "2e", 0, 0.5, 0.5], ["In", "2h", 0.5, 0.5, 0.3073], ["In", "4i", 0, 0.5, 0.1234]], "relaxed_in": "r²SCAN", "starting_structure": "a calculated one from the Alexandria database"}, "ground_state": {"method": "r²SCAN", "program": "our DFT code", "energy_above_hull_meV_per_atom": 19, "magnetic_order": "none"}, "notes_on_the_results": {"notes": ["Within 1.5 eV of the Fermi level the density of states, per eV and atom and averaged over about 0.1 eV, is highest (0.53) at the lower end of that range. Within 1.5 eV of the Fermi level it is lowest (0.34) at +0.05 eV."]}, "run_times": {"this_property": ["Our DFT code, r²SCAN single point with density of states (11 atoms, 192 k-points, 1,176-point k-mesh for the density of states): 18 s on 16 vCPUs (AMD EPYC)."]}}